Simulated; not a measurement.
{"formula": "Nb4O5", "space_group": "P4_2/nmc", "property": "thermal expansion", "method": {"name": "the quasi-harmonic approximation to first order (Grüneisen's relation), by finite displacements in r²SCAN", "program": "The DFT code for the forces and stresses, with our own scripts for the phonons and their sums", "known_error": "In our test of r²SCAN on 31 insulators without moments, mostly simple and all bonded in three dimensions, the mean coefficient near 300 K was typically 9% from the measured one, and nine in ten were within 20%, while the seven whose axes were compared, all uniaxial, were typically 1 × 10⁻⁶/K off along an axis and 4 at worst, which a crystal that expands more may exceed."}, "notes": ["The phonons are frozen waves at 4 special wavevectors, in supercells of up to 72 atoms, with the crystal pulled and pushed by up to 0.8%.", "The modes and the stiffness are kept as at 0 K, so above 300 K a real crystal's coefficient usually rises further than these do.", "The full quasi-harmonic approximation, which lets the crystal soften as it swells and here, as a simplification, takes each frequency as a straight line in the strain, tends to overshoot in insulators.", "The middle third of the modes may mix unlike ones, so its mean frequency may be that of none of them.", "The listed modes are at the volume of 0 K, and their Grüneisen parameters are for pressure from all sides. A single mode's is less sure than a group's, above all at a low frequency.", "Left out are defects, melting and other changes of phase, and any anharmonicity beyond the modes' shift with strain.", "The spins are held in their order of 0 K at every temperature, so the change of volume as that order is lost, as in Invar, is left out too, as is their heat capacity.", "Heat's excitation of an ion's low-lying d or f levels isn't calculated, so where such levels are unequally filled the axes can be far off.", "A mean coefficient is over the directions, and at one temperature unless a range is named. The bulk moduli are Reuss's bound. Those at 0 and 300 K are the static lattice's at those temperatures' volumes, so they have only the softening that comes from swelling. The modes are grouped by frequency, and their Grüneisen parameters are weighted by heat capacity. Those, the thermal pressures and any compliances are at the volume of 0 K with zero-point motion, and the mean coefficient is the thermal pressure over three times the modulus there.", "Wavevectors q are in the reciprocal axes of the conventional cell.", "The remaining notes are on the crystal's structure and ground state.", "r²SCAN can choose the wrong magnetic order, or give one to a crystal that really has none."], "caution": "The crystal's structure or ground state is in some doubt; see the notes after the results.", "structure": {"origin_choice": 2, "cell": {"a": 6.657, "c": 4.818}, "sites": [["Nb", "8g", 0.25, 0.046, 0.0456], ["O", "2a", 0.75, 0.25, 0.75], ["O", "8f", 0.5365, 0.4635, 0.25]], "relaxed_in": "r²SCAN", "starting_structure": "a measured one from the Crystallography Open Database"}, "values": {"mean_linear_expansion_at_300_K_1e-6_per_K": 5.5, "expansion_by_axis_at_300_K_1e-6_per_K": {"a": 5.5, "b": 5.5, "c": 5.5}, "thermal_pressure_by_axis_at_300_K_MPa_per_K": {"a": 4.0, "b": 4.0, "c": 4.1}, "compliances_at_0_K_per_TPa": {"S11 + S12": 2.43, "S13": -1.02, "S33": 3.34}, "mean_linear_expansion_by_temperature_1e-6_per_K": {"100 K": 1.7, "200 K": 4.2, "300 K": 5.5, "400 K": 6.2, "500 K": 6.5, "700 K": 6.9, "1000 K": 7.0, "1300 K": 7.1}, "mean_linear_expansion_from_300_to_1000_K_1e-6_per_K": 6.7, "fully_quasi_harmonic_expansion_at_300_K_1e-6_per_K": 5.7, "mean_gruneisen_parameter_at_300_K": 1.49, "mean_frequency_by_third_of_the_modes_cm-1": {"lowest": 186, "middle": 349, "highest": 534}, "gruneisen_parameter_by_third_of_the_modes": {"lowest": 1.3, "middle": 1.6, "highest": 1.6}, "part_of_mean_expansion_by_third_of_the_modes_1e-6_per_K": {"lowest": 2.0, "middle": 2.1, "highest": 1.5}, "thermal_pressure_at_300_K_MPa_per_K": 4.0, "zero_point_swelling_percent_of_volume": 0.57, "volume_at_300_K_Å3_per_atom": 11.96, "density_at_300_K_g_per_cm3": 6.97, "static_bulk_modulus_GPa": 247, "bulk_modulus_at_0_K_GPa": 242, "bulk_modulus_at_300_K_GPa": 240, "heat_capacity_at_constant_pressure_at_300_K_J_per_K_mol_atoms": 19.5, "specific_heat_at_300_K_J_per_g_K": 0.388, "calculated_wavevectors": [{"at": "q = (1/4, 1/4, 0)", "percent_of_zone": 25.0, "modes_as_cm-1_and_gruneisen_parameter": [[69, 1.1], [75, 1.0], [130, 1.1], [150, 0.4], [152, 0.9], [155, 1.4], [160, 1.7], [186, 1.55], [201, 1.54], [202, 1.73], [208, 1.14], [211, 1.89], [217, 1.61], [219, 1.36], [233, 1.41], [237, 1.92], [243, 1.49], [245, 1.58], [259, 1.33], [269, 1.78], [281, 1.64], [289, 1.6], [297, 1.33], [297, 1.74], [305, 1.5], [324, 1.05], [352, 2.35], [356, 2.41], [362, 1.99], [367, 1.61], [412, 1.82], [414, 1.67], [415, 1.24], [418, 1.33], [418, 1.78], [428, 1.41], [436, 1.82], [440, 1.44], [451, 1.72], [452, 1.49], [466, 1.49], [466, 1.2], [467, 1.35], [475, 1.69], [482, 1.6], [490, 1.46], [534, 2.17], [567, 2.03], [646, 1.46], [651, 1.45], [653, 1.49], [653, 1.42], [664, 1.35], [677, 1.47]]}, {"at": "q = (1/4, 1/4, 0)", "percent_of_zone": 25.0, "modes_as_cm-1_and_gruneisen_parameter": [[69, 1.1], [75, 1.0], [131, 1.1], [150, 0.4], [153, 0.9], [156, 1.4], [160, 1.7], [185, 1.58], [202, 1.82], [202, 1.42], [206, 1.17], [210, 1.9], [216, 1.64], [220, 1.33], [234, 1.4], [236, 1.93], [242, 1.52], [245, 1.59], [260, 1.36], [270, 1.76], [282, 1.6], [287, 1.64], [297, 1.71], [297, 1.31], [306, 1.46], [324, 1.07], [348, 2.41], [358, 2.36], [359, 1.98], [369, 1.59], [409, 1.72], [416, 1.79], [418, 1.36], [418, 1.24], [421, 1.73], [429, 1.43], [436, 1.8], [440, 1.44], [445, 1.47], [448, 1.62], [465, 1.57], [467, 1.25], [472, 1.35], [476, 1.69], [483, 1.59], [489, 1.46], [533, 2.18], [568, 2.03], [646, 1.46], [652, 1.42], [652, 1.46], [656, 1.43], [663, 1.35], [676, 1.49]]}, {"at": "q = (1/4, 1/4, 1/2)", "percent_of_zone": 25.0, "modes_as_cm-1_and_gruneisen_parameter": [[136, 0.9], [136, 0.9], [145, 1.1], [145, 1.1], [158, 1.1], [158, 1.1], [173, 0.79], [173, 0.79], [191, 1.52], [191, 1.52], [194, 1.1], [194, 1.1], [214, 1.27], [214, 1.27], [240, 1.72], [240, 1.72], [254, 2.39], [254, 2.39], [275, 1.61], [275, 1.61], [281, 1.68], [281, 1.68], [297, 1.46], [297, 1.46], [299, 1.44], [299, 1.44], [355, 2.16], [355, 2.16], [365, 1.93], [365, 1.93], [405, 1.25], [405, 1.25], [429, 1.41], [429, 1.41], [451, 1.57], [451, 1.57], [455, 1.54], [455, 1.54], [462, 1.52], [462, 1.52], [466, 1.45], [466, 1.45], [471, 1.43], [471, 1.43], [486, 1.29], [486, 1.29], [581, 1.81], [581, 1.81], [593, 1.71], [593, 1.71], [621, 1.7], [621, 1.7], [628, 1.67], [628, 1.67]]}, {"at": "q = (1/4, 1/4, 1/2)", "percent_of_zone": 25.0, "modes_as_cm-1_and_gruneisen_parameter": [[136, 0.9], [136, 0.9], [145, 1.0], [145, 1.0], [159, 1.1], [159, 1.1], [173, 0.79], [173, 0.79], [191, 1.59], [191, 1.59], [194, 1.12], [194, 1.12], [213, 1.29], [213, 1.29], [240, 1.72], [240, 1.72], [254, 2.37], [254, 2.37], [276, 1.65], [276, 1.65], [281, 1.62], [281, 1.62], [297, 1.44], [297, 1.44], [300, 1.46], [300, 1.46], [354, 2.21], [354, 2.21], [365, 1.89], [365, 1.89], [407, 1.27], [407, 1.27], [430, 1.42], [430, 1.42], [451, 1.46], [451, 1.46], [455, 1.63], [455, 1.63], [462, 1.54], [462, 1.54], [466, 1.42], [466, 1.42], [471, 1.46], [471, 1.46], [486, 1.28], [486, 1.28], [581, 1.82], [581, 1.82], [594, 1.7], [594, 1.7], [622, 1.7], [622, 1.7], [628, 1.68], [628, 1.68]]}]}, "measured": ["Measured: volume 11.83 Å³/atom (diffraction)."], "ground_state": {"method": "r²SCAN", "program": "dft", "energy_above_hull_meV_per_atom": 14, "magnetic_order": "antiferromagnetic"}, "notes_on_the_results": {"notes": ["As a check, a set that samples the zone more coarsely (2 special wavevectors, in supercells of up to 72 atoms) gives a mean coefficient of 5.5 × 10⁻⁶/K and a mean Grüneisen parameter of 1.50, both at 300 K. Along an axis the two sets' coefficients differ by up to 0.4 × 10⁻⁶/K. Both sets were chosen by the learned potential PET-OMat, which gives 7.3 × 10⁻⁶/K for the mean coefficient at 300 K, on a structure that the potential relaxed and DFT didn't.", "In the coarser set of wavevectors, the Grüneisen parameters of the groups of modes differ by up to 0.03, and their mean frequencies by up to 3%.", "No mode at these wavevectors has a negative Grüneisen parameter.", "In DFT the crystal has no imaginary mode at the wavevectors that were calculated for these numbers, near the volume that zero-point motion gives it. It is stable throughout the zone in the learned potential PET-OMat, on a structure that the potential relaxed and DFT didn't.", "A wavevector is listed more than once where its magnetic state makes waves of that name unlike.", "A separate calculation of its harmonic spectrum, by frozen waves, found no imaginary mode at its own wavevectors.", "The remaining notes are on the crystal's structure and ground state.", "In r²SCAN, a gap as narrow as this crystal's is often half the real one, or less."]}, "run_times": {"this_property": ["The learned potential PET-OMat, relaxation, and quasi-harmonic phonons in supercells (18-atom unit cell): 2.0 min on 4 vCPUs (AMD EPYC).", "r²SCAN single point, 202 runs (spin-polarised): from 21 s (36 atoms, 144 k-points) to 6.7 min (72 atoms, 72 k-points) on 16 vCPUs (AMD EPYC), summing to 13 h.", "Together these used 210 vCPU-hours."]}}